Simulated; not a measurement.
{"material": "amorphous La₀.₇Si₀.₃O₁N₀.₄₃ on GaN", "family": "amorphous insulators on GaN and silicon carbide", "design": {"channel": "GaN", "host": "La", "guest": "Si", "share": 0.3, "nitrogen": 0.3}, "what": "one periodic stack of amorphous La₀.₇Si₀.₃O₁N₀.₄₃ and GaN(0001), with two interfaces", "formula": "Ga120La31H18N141O50Si13", "method": "Quenched from the melt with the learned potential PET-MAD, and partly relaxed in r²SCAN with the channel's inner planes held. The barriers use this stack's line-up, HSE06 edges for the channel, and dielectric-dependent PBE0 edges for the vibrating glass. The channel is two mirrored halves, whose backs are capped with hydrogen and face each other across a gap.", "check_against_measurements": {"summary": "Barriers for holes were compared with 18 photoemission values from three groups, mostly of simple oxides on GaN. A change of insulator within one group's values was 0.63 eV off, against 1.03 eV for predicting no change, but among the metal oxides alone it was hardly better than predicting no change. Barriers for electrons failed the same check (1.6 eV off, no better than no change), and oxynitrides, the interface's own dipole and the other properties are unchecked.", "properties": {"barrier for holes": {"bar": "missed, with an error in a change of 0.63 eV, where 0.5 was allowed and predicting no change gives 1.03", "least_change_taken_as_resolved": "0.65 eV"}}, "failed": {"barrier for electrons": "an error in a change of 1.63 eV, against a bar of 0.50 and 1.60 for predicting no change"}}, "known_limit": "Against 12 measured cases on GaN and SiC, ten of this method's conduction edges were within about 0.8 eV, as often high as low. MgO's was about 3 eV too low, and that of an oxide of Al and Ti 1.5 eV too high. So a change in the barrier for electrons between insulators was no better than predicting none.", "caveats": ["By our own rule, a cell is partly crystallised if its cations' strongest Bragg peak is over half a perfect crystal's. Glassy ones have 0.15 to 0.4 of it, and some lie between.", "The hybrid's gaps of these glasses can miss those of real films by about 2 eV either way. Silica's is 9.9 eV against a measured 8.9 (Afanas'ev and Stesmans, 2000), and MgO's barriers on GaN are 2.3 eV for holes and 0.1 for electrons, against a measured 1.2 and 2.8 (Supardan and colleagues, 2019)."], "against_photoemission": "This very pair wasn't compared. In the check's La₂O₃ on GaN, the barrier for holes is 0.97 eV below one group's measured value. Nitrogen moves the valence edge, and this design may miss by another amount.", "quench_ps": 13.8, "partly_crystallised": false, "strongest_bragg_peak_of_the_cations": 0.195, "barriers_ev": {"electrons": 1.837, "holes": -0.902}, "r2scan_gap_at_one_k_point_ev": 1.12, "largest_force_left_ev_angstrom": 0.347, "structure_from_learned_potential": {"lattice_angstrom": [[9.567, 5.524, 0.0], [-9.567, 5.524, 0.0], [0.0, 0.0, 48.782]], "sites_fractional": [["Ga", 0.9964, 0.5031, 0.5653], ["Ga", 0.168, 0.8367, 0.5721], ["Ga", 0.9996, 0.0006, 0.5769], ["Ga", 0.1695, 0.3383, 0.5747], ["Ga", 0.3334, 0.6648, 0.5763], ["Ga", 0.3359, 0.1715, 0.5779], ["Ga", 0.5027, 0.5019, 0.5774], ["Ga", 0.6646, 0.8327, 0.5731], ["Ga", 0.4974, 0.9995, 0.5746], ["Ga", 0.6793, 0.3366, 0.5741], ["Ga", 0.8356, 0.6735, 0.5755], ["Ga", 0.8276, 0.1593, 0.5759], ["N", 0.1687, 0.6677, 0.5609], ["N", 0.3344, 0.0061, 0.5619], ["N", 0.1673, 0.1686, 0.5633], ["N", 0.3376, 0.5024, 0.5623], ["N", 0.4973, 0.833, 0.5617], ["N", 0.5064, 0.3358, 0.5641], ["N", 0.6662, 0.6663, 0.5622], ["N", 0.8343, 1.0, 0.5615], ["N", 0.6655, 0.1629, 0.5622], ["N", 0.8336, 0.5091, 0.5593], ["N", 0.0018, 0.8375, 0.5619], ["N", 0.9947, 0.3314, 0.5625], ["Ga", 0.1697, 0.669, 0.5204], ["Ga", 0.3345, 0.0024, 0.5218], ["Ga", 0.1669, 0.1659, 0.5227], ["Ga", 0.3349, 0.5008, 0.5222], ["Ga", 0.4998, 0.8335, 0.5218], ["Ga", 0.5, 0.3337, 0.5229], ["Ga", 0.6661, 0.6659, 0.522], ["Ga", 0.834, 0.9999, 0.5217], ["Ga", 0.6665, 0.1656, 0.5218], ["Ga", 0.8309, 0.5013, 0.5199], ["Ga", 0.9994, 0.834, 0.5218], ["Ga", 0.9993, 0.3302, 0.521], ["N", 0.0, 0.5, 0.5088], ["N", 0.1667, 0.8333, 0.5088], ["N", 0.0, 0.0, 0.5088], ["N", 0.1667, 0.3333, 0.5088], ["N", 0.3333, 0.6667, 0.5088], ["N", 0.3333, 0.1667, 0.5088], ["N", 0.5, 0.5, 0.5088], ["N", 0.6667, 0.8333, 0.5088], ["N", 0.5, 0.0, 0.5088], ["N", 0.6667, 0.3333, 0.5088], ["N", 0.8333, 0.6667, 0.5088], ["N", 0.8333, 0.1667, 0.5088], ["Ga", 0.0, 0.5, 0.4687], ["Ga", 0.1667, 0.8333, 0.4687], ["Ga", 0.0, 0.0, 0.4687], ["Ga", 0.1667, 0.3333, 0.4687], ["Ga", 0.3333, 0.6667, 0.4687], ["Ga", 0.3333, 0.1667, 0.4687], ["Ga", 0.5, 0.5, 0.4687], ["Ga", 0.6667, 0.8333, 0.4687], ["Ga", 0.5, 0.0, 0.4687], ["Ga", 0.6667, 0.3333, 0.4687], ["Ga", 0.8333, 0.6667, 0.4687], ["Ga", 0.8333, 0.1667, 0.4687], ["N", 0.1667, 0.6667, 0.4556], ["N", 0.3333, 1.0, 0.4556], ["N", 0.1667, 0.1667, 0.4556], ["N", 0.3333, 0.5, 0.4556], ["N", 0.5, 0.8333, 0.4556], ["N", 0.5, 0.3333, 0.4556], ["N", 0.6667, 0.6667, 0.4556], ["N", 0.8333, 1.0, 0.4556], ["N", 0.6667, 0.1667, 0.4556], ["N", 0.8333, 0.5, 0.4556], ["N", 0.0, 0.8333, 0.4556], ["N", 1.0, 0.3333, 0.4556], ["Ga", 0.1667, 0.6667, 0.4154], ["Ga", 0.3333, 1.0, 0.4154], ["Ga", 0.1667, 0.1667, 0.4154], ["Ga", 0.3333, 0.5, 0.4154], ["Ga", 0.5, 0.8333, 0.4154], ["Ga", 0.5, 0.3333, 0.4154], ["Ga", 0.6667, 0.6667, 0.4154], ["Ga", 0.8333, 1.0, 0.4154], ["Ga", 0.6667, 0.1667, 0.4154], ["Ga", 0.8333, 0.5, 0.4154], ["Ga", 0.0, 0.8333, 0.4154], ["Ga", 1.0, 0.3333, 0.4154], ["N", 0.0, 0.5, 0.4023], ["N", 0.1667, 0.8333, 0.4023], ["N", 0.0, 0.0, 0.4023], ["N", 0.1667, 0.3333, 0.4023], ["N", 0.3333, 0.6667, 0.4023], ["N", 0.3333, 0.1667, 0.4023], ["N", 0.5, 0.5, 0.4023], ["N", 0.6667, 0.8333, 0.4023], ["N", 0.5, 0.0, 0.4023], ["N", 0.6667, 0.3333, 0.4023], ["N", 0.8333, 0.6667, 0.4023], ["N", 0.8333, 0.1667, 0.4023], ["Ga", 0.0, 0.5, 0.3622], ["Ga", 0.1667, 0.8333, 0.3622], ["Ga", 0.0, 0.0, 0.3622], ["Ga", 0.1667, 0.3333, 0.3622], ["Ga", 0.3333, 0.6667, 0.3622], ["Ga", 0.3333, 0.1667, 0.3622], ["Ga", 0.5, 0.5, 0.3622], ["Ga", 0.6667, 0.8333, 0.3622], ["Ga", 0.5, 0.0, 0.3622], ["Ga", 0.6667, 0.3333, 0.3622], ["Ga", 0.8333, 0.6667, 0.3622], ["Ga", 0.8333, 0.1667, 0.3622], ["N", 0.1667, 0.6667, 0.3491], ["N", 0.3333, 1.0, 0.3491], ["N", 0.1667, 0.1667, 0.3491], ["N", 0.3333, 0.5, 0.3491], ["N", 0.5, 0.8333, 0.3491], ["N", 0.5, 0.3333, 0.3491], ["N", 0.6667, 0.6667, 0.3491], ["N", 0.8333, 1.0, 0.3491], ["N", 0.6667, 0.1667, 0.3491], ["N", 0.8333, 0.5, 0.3491], ["N", 0.0, 0.8333, 0.3491], ["N", 1.0, 0.3333, 0.3491], ["H", 0.3333, 1.0, 0.3282], ["H", 0.1667, 0.1667, 0.3282], ["H", 0.3333, 0.5, 0.3282], ["H", 0.5, 0.8333, 0.3282], ["H", 0.6667, 0.6667, 0.3282], ["H", 0.6667, 0.1667, 0.3282], ["H", 0.8333, 0.5, 0.3282], ["H", 0.0, 0.8333, 0.3282], ["H", 1.0, 0.3333, 0.3282], ["Ga", 0.9993, 0.4958, 0.9982], ["Ga", 0.1672, 0.8283, 0.9988], ["Ga", 0.002, 0.994, 0.0024], ["Ga", 0.1719, 0.3337, 0.0093], ["Ga", 0.3402, 0.6794, 0.9976], ["Ga", 0.3348, 0.1625, 0.0007], ["Ga", 0.4949, 0.492, 0.9957], ["Ga", 0.6684, 0.8301, 0.9954], ["Ga", 0.5136, 0.0254, 0.9976], ["Ga", 0.6588, 0.3128, 0.9987], ["Ga", 0.8292, 0.6589, 0.0023], ["Ga", 0.8348, 0.162, 0.0096], ["N", 0.1662, 0.6619, 0.0123], ["N", 0.335, 0.997, 0.0131], ["N", 0.1666, 0.1635, 0.0141], ["N", 0.3358, 0.506, 0.0122], ["N", 0.5091, 0.846, 0.0099], ["N", 0.4993, 0.3312, 0.0125], ["N", 0.659, 0.6601, 0.0119], ["N", 0.8357, 0.9946, 0.0133], ["N", 0.6751, 0.1663, 0.0179], ["N", 0.8281, 0.4881, 0.0116], ["N", 0.9999, 0.8279, 0.0144], ["N", 0.0027, 0.3319, 0.0139], ["Ga", 0.1673, 0.6668, 0.0525], ["Ga", 0.3339, 0.9989, 0.0529], ["Ga", 0.1672, 0.164, 0.0548], ["Ga", 0.3381, 0.5051, 0.0535], ["Ga", 0.5025, 0.8369, 0.0513], ["Ga", 0.5005, 0.3341, 0.0525], ["Ga", 0.6648, 0.6657, 0.0522], ["Ga", 0.8325, 0.9959, 0.0542], ["Ga", 0.6647, 0.1664, 0.0561], ["Ga", 0.832, 0.4973, 0.0525], ["Ga", 0.0008, 0.8317, 0.0539], ["Ga", 0.0, 0.3355, 0.0553], ["N", 0.0, 0.5, 0.0664], ["N", 0.1667, 0.8333, 0.0664], ["N", 0.0, 0.0, 0.0664], ["N", 0.1667, 0.3333, 0.0664], ["N", 0.3333, 0.6667, 0.0664], ["N", 0.3333, 0.1667, 0.0664], ["N", 0.5, 0.5, 0.0664], ["N", 0.6667, 0.8333, 0.0664], ["N", 0.5, 0.0, 0.0664], ["N", 0.6667, 0.3333, 0.0664], ["N", 0.8333, 0.6667, 0.0664], ["N", 0.8333, 0.1667, 0.0664], ["Ga", 0.0, 0.5, 0.1065], ["Ga", 0.1667, 0.8333, 0.1065], ["Ga", 0.0, 0.0, 0.1065], ["Ga", 0.1667, 0.3333, 0.1065], ["Ga", 0.3333, 0.6667, 0.1065], ["Ga", 0.3333, 0.1667, 0.1065], ["Ga", 0.5, 0.5, 0.1065], ["Ga", 0.6667, 0.8333, 0.1065], ["Ga", 0.5, 0.0, 0.1065], ["Ga", 0.6667, 0.3333, 0.1065], ["Ga", 0.8333, 0.6667, 0.1065], ["Ga", 0.8333, 0.1667, 0.1065], ["N", 0.1667, 0.6667, 0.1196], ["N", 0.3333, 1.0, 0.1196], ["N", 0.1667, 0.1667, 0.1196], ["N", 0.3333, 0.5, 0.1196], ["N", 0.5, 0.8333, 0.1196], ["N", 0.5, 0.3333, 0.1196], ["N", 0.6667, 0.6667, 0.1196], ["N", 0.8333, 1.0, 0.1196], ["N", 0.6667, 0.1667, 0.1196], ["N", 0.8333, 0.5, 0.1196], ["N", 0.0, 0.8333, 0.1196], ["N", 1.0, 0.3333, 0.1196], ["Ga", 0.1667, 0.6667, 0.1597], ["Ga", 0.3333, 1.0, 0.1597], ["Ga", 0.1667, 0.1667, 0.1597], ["Ga", 0.3333, 0.5, 0.1597], ["Ga", 0.5, 0.8333, 0.1597], ["Ga", 0.5, 0.3333, 0.1597], ["Ga", 0.6667, 0.6667, 0.1597], ["Ga", 0.8333, 1.0, 0.1597], ["Ga", 0.6667, 0.1667, 0.1597], ["Ga", 0.8333, 0.5, 0.1597], ["Ga", 0.0, 0.8333, 0.1597], ["Ga", 1.0, 0.3333, 0.1597], ["N", 0.0, 0.5, 0.1728], ["N", 0.1667, 0.8333, 0.1728], ["N", 0.0, 0.0, 0.1728], ["N", 0.1667, 0.3333, 0.1728], ["N", 0.3333, 0.6667, 0.1728], ["N", 0.3333, 0.1667, 0.1728], ["N", 0.5, 0.5, 0.1728], ["N", 0.6667, 0.8333, 0.1728], ["N", 0.5, 0.0, 0.1728], ["N", 0.6667, 0.3333, 0.1728], ["N", 0.8333, 0.6667, 0.1728], ["N", 0.8333, 0.1667, 0.1728], ["Ga", 0.0, 0.5, 0.213], ["Ga", 0.1667, 0.8333, 0.213], ["Ga", 0.0, 0.0, 0.213], ["Ga", 0.1667, 0.3333, 0.213], ["Ga", 0.3333, 0.6667, 0.213], ["Ga", 0.3333, 0.1667, 0.213], ["Ga", 0.5, 0.5, 0.213], ["Ga", 0.6667, 0.8333, 0.213], ["Ga", 0.5, 0.0, 0.213], ["Ga", 0.6667, 0.3333, 0.213], ["Ga", 0.8333, 0.6667, 0.213], ["Ga", 0.8333, 0.1667, 0.213], ["N", 0.1667, 0.6667, 0.2261], ["N", 0.3333, 1.0, 0.2261], ["N", 0.1667, 0.1667, 0.2261], ["N", 0.3333, 0.5, 0.2261], ["N", 0.5, 0.8333, 0.2261], ["N", 0.5, 0.3333, 0.2261], ["N", 0.6667, 0.6667, 0.2261], ["N", 0.8333, 1.0, 0.2261], ["N", 0.6667, 0.1667, 0.2261], ["N", 0.8333, 0.5, 0.2261], ["N", 0.0, 0.8333, 0.2261], ["N", 1.0, 0.3333, 0.2261], ["H", 0.3333, 1.0, 0.247], ["H", 0.1667, 0.1667, 0.247], ["H", 0.3333, 0.5, 0.247], ["H", 0.5, 0.8333, 0.247], ["H", 0.6667, 0.6667, 0.247], ["H", 0.6667, 0.1667, 0.247], ["H", 0.8333, 0.5, 0.247], ["H", 0.0, 0.8333, 0.247], ["H", 1.0, 0.3333, 0.247], ["O", 0.4474, 0.5615, 0.8011], ["La", 0.9031, 0.2588, 0.8283], ["La", 0.6943, 0.4756, 0.6371], ["O", 0.6474, 0.5615, 0.8308], ["La", 0.4176, 0.3681, 0.759], ["O", 0.4514, 0.7847, 0.8902], ["O", 0.88, 0.7977, 0.9196], ["O", 0.4647, 0.9809, 0.613], ["O", 0.4533, 0.326, 0.8065], ["Si", 0.4831, 0.4679, 0.822], ["N", 0.0001, 0.1235, 0.8714], ["O", 0.4577, 0.7891, 0.7357], ["Si", 0.2533, 0.8777, 0.8374], ["N", 0.7106, 0.2799, 0.842], ["N", 0.973, 0.986, 0.616], ["La", 0.6346, 0.7696, 0.91], ["O", 0.7421, 0.3897, 0.9171], ["N", 0.5428, 0.3723, 0.7141], ["La", 0.7072, 0.4524, 0.8709], ["O", 0.9678, 0.5796, 0.6506], ["N", 0.1855, 0.0522, 0.6706], ["N", 0.7306, 0.0228, 0.8986], ["N", 0.2005, 0.202, 0.7449], ["La", 0.2142, 0.4636, 0.941], ["La", 0.1623, 0.3716, 0.7118], ["N", 0.8144, 0.5815, 0.7322], ["N", 0.3727, 0.6152, 0.6901], ["Si", 0.9722, 0.7329, 0.7394], ["La", 0.9861, 0.4032, 0.6283], ["La", 0.1426, 0.1917, 0.6406], ["O", 0.1888, 0.8334, 0.6104], ["O", 0.7643, 0.1888, 0.7833], ["La", 0.9853, 0.6409, 0.8194], ["O", 0.4575, 0.087, 0.7042], ["O", 0.7871, 0.9491, 0.6574], ["Si", 0.3973, 0.4021, 0.8811], ["O", 0.4452, 0.2843, 0.8831], ["La", 0.2143, 0.0404, 0.717], ["O", 0.4419, 0.4435, 0.96], ["La", 0.9145, 0.5013, 0.6948], ["O", 0.0023, 0.2876, 0.9171], ["La", 0.8902, 0.4207, 0.7604], ["O", 0.0519, 0.3874, 0.8657], ["O", 0.7266, 0.2653, 0.7198], ["Si", 0.5639, 0.2323, 0.7221], ["La", 0.5622, 0.1865, 0.8032], ["O", 0.3502, 0.6879, 0.9598], ["La", 0.4246, 0.1168, 0.6527], ["O", 0.8463, 0.6751, 0.613], ["La", 0.2465, 0.6175, 0.8689], ["Si", 0.6673, 0.5449, 0.7132], ["O", 0.6624, 0.2718, 0.661], ["La", 0.4804, 0.2709, 0.9331], ["O", 0.8334, 0.925, 0.7906], ["O", 0.351, 0.5266, 0.7431], ["O", 0.3817, 0.4398, 0.8486], ["O", 0.1697, 0.6222, 0.9137], ["La", 0.0446, 0.9057, 0.8779], ["O", 0.5081, 0.195, 0.7541], ["O", 0.0081, 0.967, 0.9622], ["O", 0.2682, 0.8766, 0.8716], ["Si", 0.1628, 0.982, 0.9503], ["La", 0.7628, 0.1904, 0.9319], ["O", 0.8488, 0.6801, 0.9648], ["La", 0.0301, 0.8141, 0.6437], ["O", 0.8296, 0.1282, 0.615], ["N", 0.9927, 0.3068, 0.6703], ["O", 0.1605, 0.3632, 0.6115], ["O", 0.3338, 0.1841, 0.616], ["La", 0.4855, 0.6646, 0.6431], ["N", 0.2284, 0.7191, 0.8259], ["Si", 0.0733, 0.283, 0.8875], ["O", 0.7401, 0.0211, 0.8439], ["La", 0.6709, 0.7973, 0.8225], ["O", 0.936, 0.6424, 0.8722], ["N", 0.0775, 0.7629, 0.7103], ["N", 0.6185, 0.6659, 0.7223], ["O", 0.1922, 0.999, 0.9179], ["Si", 0.8562, 0.8212, 0.9515], ["La", 0.316, 0.667, 0.7838], ["Si", 0.8178, 0.9758, 0.6243], ["O", 0.7953, 0.8511, 0.8681], ["O", 0.998, 0.4624, 0.9613], ["La", 0.9537, 0.5979, 0.9284], ["O", 0.4062, 0.0058, 0.8279], ["La", 0.2945, 0.779, 0.7019], ["O", 0.5318, 0.8472, 0.7936], ["Si", 0.3279, 0.8314, 0.6227], ["O", 0.7673, 0.3633, 0.6075], ["N", 0.3295, 0.6854, 0.6148], ["Si", 0.4577, 0.6497, 0.7213], ["La", 0.7592, 0.1407, 0.6794], ["O", 0.3214, 0.8568, 0.6557], ["O", 0.5152, 0.5156, 0.6159], ["N", 0.0605, 0.4847, 0.7284], ["La", 0.5457, 0.0374, 0.8707], ["O", 0.017, 0.4598, 0.8001], ["N", 0.1668, 0.8389, 0.9605], ["La", 0.3391, 0.8519, 0.9276], ["O", 0.7766, 0.0101, 0.7156], ["O", 0.6734, 0.8458, 0.6114], ["La", 0.825, 0.8518, 0.7003], ["O", 0.9667, 0.8855, 0.7384], ["Si", 0.8241, 0.0141, 0.8724], ["La", 0.6912, 0.979, 0.7602], ["O", 0.539, 0.5389, 0.8931], ["N", 0.0222, 0.7303, 0.7725], ["O", 0.2784, 0.1323, 0.9639], ["N", 0.7206, 0.8443, 0.9584], ["O", 0.7334, 0.6014, 0.6808], ["N", 0.2495, 0.3754, 0.8967], ["La", 0.0548, 0.9662, 0.7851], ["N", 0.5822, 0.177, 0.9686], ["O", 0.5171, 0.0862, 0.9143], ["N", 0.1102, 0.8937, 0.8287]]}, "structure_after_r2scan": {"lattice_angstrom": [[9.567, 5.524, 0.0], [-9.567, 5.524, 0.0], [0.0, 0.0, 48.782]], "sites_fractional": [["Ga", 0.9949, 0.501, 0.5665], ["Ga", 0.1657, 0.8344, 0.5734], ["Ga", 0.9985, 0.998, 0.5778], ["Ga", 0.1682, 0.3366, 0.5749], ["Ga", 0.3321, 0.663, 0.5769], ["Ga", 0.3372, 0.1699, 0.5781], ["Ga", 0.5008, 0.5005, 0.5774], ["Ga", 0.6639, 0.8304, 0.5735], ["Ga", 0.4948, 0.9954, 0.5757], ["Ga", 0.6768, 0.3332, 0.5738], ["Ga", 0.8354, 0.6719, 0.5762], ["Ga", 0.8248, 0.1552, 0.5766], ["N", 0.167, 0.6661, 0.5612], ["N", 0.3331, 0.0029, 0.5621], ["N", 0.1674, 0.1669, 0.5636], ["N", 0.336, 0.501, 0.5622], ["N", 0.4968, 0.8311, 0.5619], ["N", 0.5056, 0.3349, 0.5636], ["N", 0.666, 0.6648, 0.5622], ["N", 0.8337, 0.9978, 0.5616], ["N", 0.6629, 0.1587, 0.5623], ["N", 0.8326, 0.5071, 0.5594], ["N", 0.001, 0.8358, 0.562], ["N", 0.9921, 0.3285, 0.5626], ["Ga", 0.1694, 0.6688, 0.521], ["Ga", 0.3342, 0.0019, 0.5223], ["Ga", 0.1668, 0.1655, 0.5232], ["Ga", 0.3348, 0.5009, 0.5224], ["Ga", 0.4997, 0.8334, 0.5222], ["Ga", 0.4999, 0.3336, 0.523], ["Ga", 0.6663, 0.6658, 0.5224], ["Ga", 0.834, 0.9996, 0.5221], ["Ga", 0.666, 0.1646, 0.5222], ["Ga", 0.8312, 0.5016, 0.5203], ["Ga", 0.9994, 0.8339, 0.5222], ["Ga", 0.9988, 0.33, 0.5215], ["N", 0.0, 0.5, 0.5088], ["N", 0.1667, 0.8333, 0.5088], ["N", 0.0, 0.0, 0.5088], ["N", 0.1667, 0.3333, 0.5088], ["N", 0.3333, 0.6667, 0.5088], ["N", 0.3333, 0.1667, 0.5088], ["N", 0.5, 0.5, 0.5088], ["N", 0.6667, 0.8333, 0.5088], ["N", 0.5, 0.0, 0.5088], ["N", 0.6667, 0.3333, 0.5088], ["N", 0.8333, 0.6667, 0.5088], ["N", 0.8333, 0.1667, 0.5088], ["Ga", 0.0, 0.5, 0.4687], ["Ga", 0.1667, 0.8333, 0.4687], ["Ga", 0.0, 0.0, 0.4687], ["Ga", 0.1667, 0.3333, 0.4687], ["Ga", 0.3333, 0.6667, 0.4687], ["Ga", 0.3333, 0.1667, 0.4687], ["Ga", 0.5, 0.5, 0.4687], ["Ga", 0.6667, 0.8333, 0.4687], ["Ga", 0.5, 0.0, 0.4687], ["Ga", 0.6667, 0.3333, 0.4687], ["Ga", 0.8333, 0.6667, 0.4687], ["Ga", 0.8333, 0.1667, 0.4687], ["N", 0.1667, 0.6667, 0.4556], ["N", 0.3333, 1.0, 0.4556], ["N", 0.1667, 0.1667, 0.4556], ["N", 0.3333, 0.5, 0.4556], ["N", 0.5, 0.8333, 0.4556], ["N", 0.5, 0.3333, 0.4556], ["N", 0.6667, 0.6667, 0.4556], ["N", 0.8333, 1.0, 0.4556], ["N", 0.6667, 0.1667, 0.4556], ["N", 0.8333, 0.5, 0.4556], ["N", 0.0, 0.8333, 0.4556], ["N", 1.0, 0.3333, 0.4556], ["Ga", 0.1667, 0.6667, 0.4154], ["Ga", 0.3333, 1.0, 0.4154], ["Ga", 0.1667, 0.1667, 0.4154], ["Ga", 0.3333, 0.5, 0.4154], ["Ga", 0.5, 0.8333, 0.4154], ["Ga", 0.5, 0.3333, 0.4154], ["Ga", 0.6667, 0.6667, 0.4154], ["Ga", 0.8333, 1.0, 0.4154], ["Ga", 0.6667, 0.1667, 0.4154], ["Ga", 0.8333, 0.5, 0.4154], ["Ga", 0.0, 0.8333, 0.4154], ["Ga", 1.0, 0.3333, 0.4154], ["N", 0.0, 0.5, 0.4023], ["N", 0.1667, 0.8333, 0.4023], ["N", 0.0, 0.0, 0.4023], ["N", 0.1667, 0.3333, 0.4023], ["N", 0.3333, 0.6667, 0.4023], ["N", 0.3333, 0.1667, 0.4023], ["N", 0.5, 0.5, 0.4023], ["N", 0.6667, 0.8333, 0.4023], ["N", 0.5, 0.0, 0.4023], ["N", 0.6667, 0.3333, 0.4023], ["N", 0.8333, 0.6667, 0.4023], ["N", 0.8333, 0.1667, 0.4023], ["Ga", 0.0, 0.5, 0.3622], ["Ga", 0.1667, 0.8333, 0.3622], ["Ga", 0.0, 0.0, 0.3622], ["Ga", 0.1667, 0.3333, 0.3622], ["Ga", 0.3333, 0.6667, 0.3622], ["Ga", 0.3333, 0.1667, 0.3622], ["Ga", 0.5, 0.5, 0.3622], ["Ga", 0.6667, 0.8333, 0.3622], ["Ga", 0.5, 0.0, 0.3622], ["Ga", 0.6667, 0.3333, 0.3622], ["Ga", 0.8333, 0.6667, 0.3622], ["Ga", 0.8333, 0.1667, 0.3622], ["N", 0.1667, 0.6667, 0.3491], ["N", 0.3333, 1.0, 0.3491], ["N", 0.1667, 0.1667, 0.3491], ["N", 0.3333, 0.5, 0.3491], ["N", 0.5, 0.8333, 0.3491], ["N", 0.5, 0.3333, 0.3491], ["N", 0.6667, 0.6667, 0.3491], ["N", 0.8333, 1.0, 0.3491], ["N", 0.6667, 0.1667, 0.3491], ["N", 0.8333, 0.5, 0.3491], ["N", 0.0, 0.8333, 0.3491], ["N", 1.0, 0.3333, 0.3491], ["H", 0.3333, 1.0, 0.3282], ["H", 0.1667, 0.1667, 0.3282], ["H", 0.3333, 0.5, 0.3282], ["H", 0.5, 0.8333, 0.3282], ["H", 0.6667, 0.6667, 0.3282], ["H", 0.6667, 0.1667, 0.3282], ["H", 0.8333, 0.5, 0.3282], ["H", 0.0, 0.8333, 0.3282], ["H", 1.0, 0.3333, 0.3282], ["Ga", 0.9971, 0.4997, 0.9974], ["Ga", 0.1644, 0.8312, 0.9984], ["Ga", 0.9995, 0.9962, 0.0022], ["Ga", 0.1719, 0.3363, 0.008], ["Ga", 0.3381, 0.6818, 0.9972], ["Ga", 0.3337, 0.1646, 0.9995], ["Ga", 0.4925, 0.4944, 0.9959], ["Ga", 0.6638, 0.833, 0.9954], ["Ga", 0.5127, 0.0288, 0.9974], ["Ga", 0.6571, 0.3153, 0.9982], ["Ga", 0.8273, 0.6638, 0.0016], ["Ga", 0.8334, 0.1643, 0.0084], ["N", 0.1642, 0.6648, 0.0121], ["N", 0.3334, 0.9995, 0.0129], ["N", 0.1653, 0.1655, 0.0138], ["N", 0.3344, 0.509, 0.0124], ["N", 0.506, 0.8479, 0.0104], ["N", 0.4971, 0.3324, 0.0125], ["N", 0.6571, 0.6632, 0.0119], ["N", 0.8341, 0.9971, 0.0134], ["N", 0.6749, 0.1694, 0.0176], ["N", 0.8267, 0.493, 0.0113], ["N", 0.9977, 0.8307, 0.0144], ["N", 0.002, 0.3346, 0.0134], ["Ga", 0.167, 0.6671, 0.0521], ["Ga", 0.3336, 0.9993, 0.0525], ["Ga", 0.1673, 0.1646, 0.0542], ["Ga", 0.3376, 0.5052, 0.0531], ["Ga", 0.502, 0.8371, 0.0512], ["Ga", 0.5, 0.334, 0.0522], ["Ga", 0.6644, 0.666, 0.0519], ["Ga", 0.8323, 0.9966, 0.0538], ["Ga", 0.6648, 0.1665, 0.0557], ["Ga", 0.8316, 0.498, 0.052], ["Ga", 0.0005, 0.8319, 0.0536], ["Ga", 0.0, 0.3356, 0.0546], ["N", 0.0, 0.5, 0.0664], ["N", 0.1667, 0.8333, 0.0664], ["N", 0.0, 0.0, 0.0664], ["N", 0.1667, 0.3333, 0.0664], ["N", 0.3333, 0.6667, 0.0664], ["N", 0.3333, 0.1667, 0.0664], ["N", 0.5, 0.5, 0.0664], ["N", 0.6667, 0.8333, 0.0664], ["N", 0.5, 0.0, 0.0664], ["N", 0.6667, 0.3333, 0.0664], ["N", 0.8333, 0.6667, 0.0664], ["N", 0.8333, 0.1667, 0.0664], ["Ga", 0.0, 0.5, 0.1065], ["Ga", 0.1667, 0.8333, 0.1065], ["Ga", 0.0, 0.0, 0.1065], ["Ga", 0.1667, 0.3333, 0.1065], ["Ga", 0.3333, 0.6667, 0.1065], ["Ga", 0.3333, 0.1667, 0.1065], ["Ga", 0.5, 0.5, 0.1065], ["Ga", 0.6667, 0.8333, 0.1065], ["Ga", 0.5, 0.0, 0.1065], ["Ga", 0.6667, 0.3333, 0.1065], ["Ga", 0.8333, 0.6667, 0.1065], ["Ga", 0.8333, 0.1667, 0.1065], ["N", 0.1667, 0.6667, 0.1196], ["N", 0.3333, 1.0, 0.1196], ["N", 0.1667, 0.1667, 0.1196], ["N", 0.3333, 0.5, 0.1196], ["N", 0.5, 0.8333, 0.1196], ["N", 0.5, 0.3333, 0.1196], ["N", 0.6667, 0.6667, 0.1196], ["N", 0.8333, 1.0, 0.1196], ["N", 0.6667, 0.1667, 0.1196], ["N", 0.8333, 0.5, 0.1196], ["N", 0.0, 0.8333, 0.1196], ["N", 1.0, 0.3333, 0.1196], ["Ga", 0.1667, 0.6667, 0.1597], ["Ga", 0.3333, 1.0, 0.1597], ["Ga", 0.1667, 0.1667, 0.1597], ["Ga", 0.3333, 0.5, 0.1597], ["Ga", 0.5, 0.8333, 0.1597], ["Ga", 0.5, 0.3333, 0.1597], ["Ga", 0.6667, 0.6667, 0.1597], ["Ga", 0.8333, 1.0, 0.1597], ["Ga", 0.6667, 0.1667, 0.1597], ["Ga", 0.8333, 0.5, 0.1597], ["Ga", 0.0, 0.8333, 0.1597], ["Ga", 1.0, 0.3333, 0.1597], ["N", 0.0, 0.5, 0.1728], ["N", 0.1667, 0.8333, 0.1728], ["N", 0.0, 0.0, 0.1728], ["N", 0.1667, 0.3333, 0.1728], ["N", 0.3333, 0.6667, 0.1728], ["N", 0.3333, 0.1667, 0.1728], ["N", 0.5, 0.5, 0.1728], ["N", 0.6667, 0.8333, 0.1728], ["N", 0.5, 0.0, 0.1728], ["N", 0.6667, 0.3333, 0.1728], ["N", 0.8333, 0.6667, 0.1728], ["N", 0.8333, 0.1667, 0.1728], ["Ga", 0.0, 0.5, 0.213], ["Ga", 0.1667, 0.8333, 0.213], ["Ga", 0.0, 0.0, 0.213], ["Ga", 0.1667, 0.3333, 0.213], ["Ga", 0.3333, 0.6667, 0.213], ["Ga", 0.3333, 0.1667, 0.213], ["Ga", 0.5, 0.5, 0.213], ["Ga", 0.6667, 0.8333, 0.213], ["Ga", 0.5, 0.0, 0.213], ["Ga", 0.6667, 0.3333, 0.213], ["Ga", 0.8333, 0.6667, 0.213], ["Ga", 0.8333, 0.1667, 0.213], ["N", 0.1667, 0.6667, 0.2261], ["N", 0.3333, 1.0, 0.2261], ["N", 0.1667, 0.1667, 0.2261], ["N", 0.3333, 0.5, 0.2261], ["N", 0.5, 0.8333, 0.2261], ["N", 0.5, 0.3333, 0.2261], ["N", 0.6667, 0.6667, 0.2261], ["N", 0.8333, 1.0, 0.2261], ["N", 0.6667, 0.1667, 0.2261], ["N", 0.8333, 0.5, 0.2261], ["N", 0.0, 0.8333, 0.2261], ["N", 1.0, 0.3333, 0.2261], ["H", 0.3333, 1.0, 0.247], ["H", 0.1667, 0.1667, 0.247], ["H", 0.3333, 0.5, 0.247], ["H", 0.5, 0.8333, 0.247], ["H", 0.6667, 0.6667, 0.247], ["H", 0.6667, 0.1667, 0.247], ["H", 0.8333, 0.5, 0.247], ["H", 0.0, 0.8333, 0.247], ["H", 1.0, 0.3333, 0.247], ["O", 0.4458, 0.5982, 0.8011], ["La", 0.8917, 0.2777, 0.8276], ["La", 0.6889, 0.474, 0.6358], ["O", 0.6468, 0.5906, 0.8286], ["La", 0.4148, 0.3843, 0.7564], ["O", 0.4314, 0.7986, 0.8888], ["O", 0.8658, 0.8111, 0.9189], ["O", 0.4589, 0.9717, 0.6138], ["O", 0.4486, 0.3589, 0.8038], ["Si", 0.4812, 0.4997, 0.8204], ["N", 0.9861, 0.1395, 0.869], ["O", 0.4451, 0.792, 0.731], ["Si", 0.239, 0.9052, 0.8339], ["N", 0.7005, 0.2999, 0.8424], ["N", 0.9736, 0.9828, 0.6166], ["La", 0.6221, 0.7869, 0.9079], ["O", 0.7278, 0.405, 0.9166], ["N", 0.5488, 0.3723, 0.714], ["La", 0.7034, 0.4791, 0.8693], ["O", 0.9695, 0.5735, 0.6513], ["N", 0.2078, 0.0662, 0.6712], ["N", 0.7171, 0.0356, 0.8972], ["N", 0.1944, 0.2011, 0.7456], ["La", 0.202, 0.4761, 0.9384], ["La", 0.1559, 0.3631, 0.7074], ["N", 0.8118, 0.5892, 0.7327], ["N", 0.3615, 0.5975, 0.6886], ["Si", 0.9788, 0.7348, 0.7361], ["La", 0.9794, 0.3918, 0.6292], ["La", 0.1508, 0.1894, 0.64], ["O", 0.1821, 0.8292, 0.6113], ["O", 0.7614, 0.2274, 0.7834], ["La", 0.9887, 0.6741, 0.8094], ["O", 0.4618, 0.0917, 0.7026], ["O", 0.7827, 0.935, 0.6581], ["Si", 0.3895, 0.4197, 0.8799], ["O", 0.438, 0.3018, 0.8818], ["La", 0.2232, 0.039, 0.7177], ["O", 0.4329, 0.4422, 0.9609], ["La", 0.8712, 0.4754, 0.6923], ["O", 0.9923, 0.3019, 0.915], ["La", 0.9157, 0.4376, 0.7576], ["O", 0.0459, 0.4068, 0.8644], ["O", 0.7189, 0.2493, 0.7224], ["Si", 0.5597, 0.2283, 0.7225], ["La", 0.5568, 0.2171, 0.803], ["O", 0.3481, 0.6981, 0.9597], ["La", 0.4274, 0.1094, 0.6539], ["O", 0.8464, 0.6699, 0.6133], ["La", 0.2184, 0.6435, 0.8669], ["Si", 0.6616, 0.5464, 0.7133], ["O", 0.6851, 0.2849, 0.6623], ["La", 0.4714, 0.284, 0.9306], ["O", 0.8282, 0.9773, 0.786], ["O", 0.3332, 0.5314, 0.7426], ["O", 0.3816, 0.4623, 0.8475], ["O", 0.1611, 0.6387, 0.9138], ["La", 0.0293, 0.9163, 0.8763], ["O", 0.4874, 0.1814, 0.7531], ["O", 0.999, 0.9734, 0.9622], ["O", 0.2483, 0.8971, 0.8681], ["Si", 0.152, 0.9853, 0.9499], ["La", 0.7536, 0.2064, 0.9296], ["O", 0.8371, 0.6899, 0.9643], ["La", 0.0292, 0.8082, 0.6487], ["O", 0.8213, 0.1174, 0.6152], ["N", 0.9923, 0.2816, 0.668], ["O", 0.1572, 0.3591, 0.6114], ["O", 0.3456, 0.1849, 0.6158], ["La", 0.4822, 0.662, 0.6445], ["N", 0.2176, 0.7482, 0.8222], ["Si", 0.0646, 0.2982, 0.8853], ["O", 0.7244, 0.0372, 0.8425], ["La", 0.6667, 0.829, 0.8171], ["O", 0.9355, 0.6584, 0.8772], ["N", 0.0442, 0.7776, 0.7022], ["N", 0.6024, 0.6563, 0.7232], ["O", 0.173, 0.9988, 0.9174], ["Si", 0.8429, 0.8306, 0.9508], ["La", 0.3055, 0.6929, 0.7813], ["Si", 0.8169, 0.968, 0.625], ["O", 0.7813, 0.8659, 0.8662], ["O", 0.9894, 0.4652, 0.9608], ["La", 0.9436, 0.613, 0.9268], ["O", 0.393, 0.036, 0.8263], ["La", 0.2365, 0.726, 0.7028], ["O", 0.5244, 0.8816, 0.7901], ["Si", 0.3189, 0.8231, 0.6238], ["O", 0.761, 0.3564, 0.6071], ["N", 0.3252, 0.6802, 0.6151], ["Si", 0.4456, 0.6484, 0.7201], ["La", 0.7599, 0.1283, 0.6785], ["O", 0.3095, 0.8453, 0.6567], ["O", 0.5101, 0.5125, 0.6154], ["N", 0.0591, 0.4927, 0.7184], ["La", 0.5303, 0.0526, 0.8689], ["O", 0.0246, 0.4781, 0.799], ["N", 0.1562, 0.8427, 0.9605], ["La", 0.3357, 0.8646, 0.928], ["O", 0.7915, 0.0242, 0.7166], ["O", 0.6735, 0.8395, 0.6114], ["La", 0.8231, 0.8494, 0.7046], ["O", 0.9738, 0.8832, 0.7431], ["Si", 0.8107, 0.029, 0.8705], ["La", 0.6705, 0.0226, 0.7564], ["O", 0.528, 0.554, 0.8935], ["N", 0.0709, 0.7141, 0.762], ["O", 0.2728, 0.1339, 0.9632], ["N", 0.7091, 0.855, 0.9582], ["O", 0.7213, 0.5989, 0.6804], ["N", 0.2389, 0.3852, 0.8952], ["La", 0.0535, 0.0307, 0.7817], ["N", 0.5791, 0.1794, 0.9685], ["O", 0.5025, 0.0978, 0.9133], ["N", 0.0933, 0.9143, 0.824]]}, "definitions": "The barrier for holes is the channel's valence edge less the insulator's, and that for electrons is the insulator's conduction edge less the channel's. By our own rule, the glass's valence edge passes over one filled level for every 20 anions, which in oxides usually puts it 0.2 to 0.7 eV under the highest, and with nitrogen can put it further. Its conduction edge passes over up to as many empty levels that are spread over fewer than ten atoms.", "run_times": ["r²SCAN and HSE06 on the channel's crystal (4 atoms): 11 s on 16 vCPUs (Intel Xeon).", "melt, quench and vibrations of the glass with PET-MAD, 6 runs (97 atoms): 1,858 to 2,041 s each on 4 vCPUs (AMD EPYC).", "r²SCAN relaxation of the glass in the DFT code, 6 runs (97 atoms): 302 to 927 s each on 16 vCPUs (Intel Xeon).", "levels of the glass in the DFT code, once with HSE06 and twice with dielectric-dependent PBE0, 6 runs (97 atoms): 361 to 512 s each on 16 vCPUs (Intel Xeon).", "melt and quench of the insulator on the channel with PET-MAD, 10 runs (283 atoms): 1,113 to 5,206 s each on 16 vCPUs (AMD EPYC).", "r²SCAN relaxation of the stack in the DFT code, 10 runs (373 atoms): 660 to 1,631 s each on 16 vCPUs (Intel Xeon)."]}